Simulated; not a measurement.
{"formula": "LiAcI4", "space_group": "C2/m", "property": "spin–orbit splittings at the band edges", "method": {"name": "r²SCAN with spin–orbit coupling", "program": "dft", "known_error": "In our tests on 11 semiconductors with no atom heavier than tellurium, r²SCAN's split-off energies were typically 5% under the measured ones (in Carrier and Wei, arXiv:cond-mat/0403409), while its gaps are usually too narrow, and its spin splittings have had only one test against measurement (Sakano et al., arXiv:1205.3005)."}, "notes": ["The bands, and so the gap, were made self-consistent with spin–orbit coupling, with no atom moved.", "The crystal has an inversion, which with time reversal keeps every level twofold, so no band's spins are split.", "Coordinates of k are in the reciprocal axes of the conventional cell.", "The remaining notes are on the crystal's structure and ground state.", "The gap of a halide in r²SCAN+rVV10 is typically 25 to 35% too narrow, by our tests.", "With spin–orbit coupling a gap in r²SCAN+rVV10 is usually too narrow, so it needn't be nearer the real one than the gap without."], "caution": "Some of these results are doubtful; see the notes after them.", "structure": {"cell": {"a": 15.978, "b": 4.658, "c": 7.694, "beta": 118.49}, "sites": [["Li", "2a", 0, 0, 0], ["Ac", "2d", 0, 0.5, 0.5], ["I", "4i", 0.132, 0, 0.4502], ["I", "4i", 0.3778, 0, 0.0269]], "relaxed_in": "r²SCAN+rVV10", "starting_structure": "a calculated one from the Alexandria database"}, "values": {"r²SCAN_gap_without_the_coupling_eV": 2.84, "r²SCAN_gap_with_the_coupling_eV": 2.65, "valence_top_at": "Γ", "conduction_bottom_at": "zone-boundary point k = (1, 0, 0)", "valence_spin_splitting_meV": 0, "valence_spin_splitting_coefficient_α_eV_Å": 0, "conduction_spin_splitting_meV": 0, "conduction_spin_splitting_coefficient_α_eV_Å": 0}, "ground_state": {"method": "r²SCAN+rVV10", "program": "dft", "energy_above_hull_meV_per_atom": 101, "magnetic_order": "none"}, "notes_on_the_results": {"notes": ["Without the coupling, the valence edge at Γ has three levels within 471 meV. With it, the second pair of levels there lies 278 meV lower than the first, and the third 612 meV lower. The closest fit to one threefold level has a split-off energy of 355 meV. That doesn't count as a value, since levels so far apart may be unrelated, and fit by chance.", "Without the coupling, the conduction edge isn't a threefold level that lies clear of the other bands, so it gets no split-off energy."]}, "run_times": {"this_property": ["r²SCAN single point, 2 runs (6 atoms): 16 s (45 k-points) and 34 s (144 k-points) on 4 vCPUs (Intel Xeon).", "r²SCAN single point with band energies, 2 runs (6 atoms, 45 k-points): 18 s (bands at 28 k-points) and 47 s (bands at 100 k-points) on 4 vCPUs (Intel Xeon).", "r²SCAN+SOC single point with band energies (6 atoms, 45 k-points, with a search for the band edges over many further k-points): 4.5 min on 16 vCPUs (Intel Xeon).", "Together these used 79 vCPU-minutes."]}}